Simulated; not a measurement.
{"formula": "SrScCmO4", "space_group": "Cmc2_1", "property": "refractive index and optical absorption", "method": {"name": "r²SCAN by independent particles, moved to HSE06's gap, without excitons, local fields, phonons or spin–orbit coupling", "program": "dft", "known_error": "We have no test on magnets, and in our tests on 54 other crystals with direct gaps over 1.2 eV, it missed the refractive index measured below the gap by 3% on average."}, "notes": ["In a magnet one shift for all transitions is crude, and those within an ion's own shell, which colour many such crystals, are missing. If p, d or f levels of Cm form a band edge, spin–orbit coupling mixes them, which can brighten a weak or forbidden transition, though not one that parity forbids, and can shrink the spread between polarisations. r²SCAN misplaces the f levels of Cm, so the transitions from or to them are unreliable.", "Spin–orbit coupling, which is left out, narrows the band gap by an estimated 0.35 eV, and may move the onsets by as much.", "The onsets share the error of HSE06's gap. We have no test on such magnets, and in our tests on four magnetic dioxides of actinides HSE06 missed the measured gap by 0.3 eV on average.", "The remaining notes are on the crystal's structure and ground state.", "Nearly all the compounds of Cm from which the hull is built are copies of like elements' compounds, so a missing competing phase is likelier than usual.", "The gap in r²SCAN is typically 20 to 30% too narrow, by our tests.", "With spin–orbit coupling a gap in r²SCAN is usually too narrow, so it needn't be nearer the real one than the gap without.", "r²SCAN can choose the wrong magnetic order, or give one to a crystal that really has none."], "values": {"refractive_index_at_long_wavelengths": 2.02, "electronic_permittivity": 4.09, "refractive_index_at_589_nm": 2.06, "refractive_index_at_589_nm_by_polarisation": {"along a": 2.03, "along b": 2.09, "along c": 2.07}, "birefringence_at_long_wavelengths": 0.051, "birefringence_at_589_nm": 0.052, "abbe_number": 35, "onset_of_direct_absorption_at_1_per_μm_eV": 5.09, "onset_above_band_gap_eV": 0.13, "onset_of_direct_absorption_at_10_per_μm_eV": 5.32, "direct_absorption_at_589_nm_per_μm": 0, "efficiency_of_an_ideal_solar_cell_0.5_μm_thick_by_direct_absorption_percent": 0.0}, "structure": {"cell": {"a": 5.642, "b": 12.219, "c": 5.838}, "sites": [["Sr", "4a", 0, 0.1054, 0], ["Sc", "4a", 0, 0.2467, 0.4835], ["Cm", "4a", 0, 0.3937, 0.9764], ["O", "4a", 0, 0.0834, 0.4199], ["O", "4a", 0, 0.4305, 0.5855], ["O", "8b", 0.2417, 0.2763, 0.2254]], "relaxed_in": "r²SCAN", "starting_structure": "a guess, made by putting other elements into another crystal's structure, with its cell estimated from like compounds, by learned potentials and a fit to DFT's volumes"}, "ground_state": {"method": "r²SCAN", "program": "dft", "energy_above_hull_meV_per_atom": 48, "magnetic_order": "antiferromagnetic"}, "notes_on_the_results": {"notes": ["Every transition is moved up by 1.11 eV, which makes the least direct gap 4.96 eV, as in HSE06. That is also its band gap.", "The transition across r²SCAN's least direct gap is forbidden or nearly so: its Kane energy 2|p|²/m is under 0.01 eV. The first transition at that point whose mean Kane energy is 1 eV or more lies 0.06 eV higher.", "Some polarisation reaches 1 per μm at 5.02 eV, and at 5.21 eV all of them do, a spread of 0.19 eV. By axis, it is first reached at 5.02 eV along a, 5.21 eV along b and 5.21 eV along c.", "Up to 12 eV, the mean ε₂, smoothed by 0.1 eV, has peaks of 4.8 at 7.3 eV and 5.4 at 8.8 eV."]}, "run_times": {"this_property": ["HSE06 single point with band energies (28 atoms, 18 k-points, bands at 9 k-points, spin-polarised): 14 min on 16 vCPUs (Intel Xeon).", "r²SCAN single point with independent-particle optics, 2 runs (28 atoms, 100 k-points, spin-polarised): 3.4 min (1 k-point for the optics, 137 empty bands) and 45 min (174 empty bands, k·p interpolation between the k-points) on 16 vCPUs (Intel Xeon).", "Together these used 17 vCPU-hours."]}}